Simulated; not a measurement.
{"formula": "MoAl4", "space_group": "Cm", "property": "electric field gradients and quadrupole couplings", "method": {"name": "r²SCAN", "program": "dft", "known_error": "In our tests on 74 crystals, 83 quadrupole couplings of various elements lay typically 10% from the measured ones, and within 25% four times in five, though small ones can be far off."}, "notes": ["The gradients are for atoms at rest. Vzz is the tensor's principal value of largest size. A coupling is the size of eQVzz/h, for the isotope's tabulated quadrupole moment Q (Stone, IAEA, INDC(NDS)-0833, 2021). A site's number counts its element's sites in the structure's order."], "caution": "Some of these results are doubtful; see the notes after them.", "values": {"sites": {"Mo1": {"Vzz_1e21_V_per_m2": 2.71, "asymmetry": 0.61, "isotope": "95Mo", "quadrupole_coupling_size_MHz": 1.44, "highest_NQR_line_MHz": 0.407}, "Mo2": {"Vzz_1e21_V_per_m2": -3.65, "asymmetry": 0.57, "isotope": "95Mo", "quadrupole_coupling_size_MHz": 1.94, "highest_NQR_line_MHz": 0.552}, "Al1": {"Vzz_1e21_V_per_m2": 3.31, "asymmetry": 0.5, "Vzz_axis": "at 79° to its shortest bond (to Al)", "isotope": "27Al", "quadrupole_coupling_size_MHz": 11.7, "highest_NQR_line_MHz": 3.37}, "Al2": {"Vzz_1e21_V_per_m2": 3.32, "asymmetry": 0.77, "Vzz_axis": "at 68° to its shortest bond (to Mo)", "isotope": "27Al", "quadrupole_coupling_size_MHz": 11.8, "highest_NQR_line_MHz": 3.23}, "Al3": {"Vzz_1e21_V_per_m2": 4.14, "asymmetry": 0.59, "Vzz_axis": "at 88° to its shortest bond (to Mo)", "isotope": "27Al", "quadrupole_coupling_size_MHz": 14.7, "highest_NQR_line_MHz": 4.15}, "Al4": {"Vzz_1e21_V_per_m2": -2.89, "asymmetry": 0.93, "Vzz_axis": "at 80° to its shortest bond (to Al)", "isotope": "27Al", "quadrupole_coupling_size_MHz": 10.3, "highest_NQR_line_MHz": 2.75}, "Al5": {"Vzz_1e21_V_per_m2": 3.31, "asymmetry": 1.0, "isotope": "27Al", "quadrupole_coupling_size_MHz": 11.7, "highest_NQR_line_MHz": 3.1}, "Al6": {"Vzz_1e21_V_per_m2": -6.22, "asymmetry": 0.17, "Vzz_axis": "towards a neighbouring Mo", "isotope": "27Al", "quadrupole_coupling_size_MHz": 22.0, "highest_NQR_line_MHz": 6.57}, "Al7": {"Vzz_1e21_V_per_m2": -2.34, "asymmetry": 0.38, "Vzz_axis": "at 57° to its shortest bond (to Al)", "isotope": "27Al", "quadrupole_coupling_size_MHz": 8.31, "highest_NQR_line_MHz": 2.43}}}, "structure": {"cell": {"a": 5.239, "b": 17.703, "c": 5.194, "beta": 99.67}, "sites": [["Mo", "2a", 0, 0, 0], ["Mo", "4b", 0.1579, 0.3629, 0.6616], ["Al", "2a", 0.4883, 0, 0.8419], ["Al", "2a", 0.8433, 0, 0.4811], ["Al", "4b", 0.171, 0.1176, 0.7743], ["Al", "4b", 0.2924, 0.2336, 0.4127], ["Al", "4b", 0.3147, 0.3755, 0.1841], ["Al", "4b", 0.3353, 0.0768, 0.302], ["Al", "4b", 0.4655, 0.2492, 0.9204]], "relaxed_in": "r²SCAN", "starting_structure": "a calculated one from the Materials Project"}, "ground_state": {"method": "r²SCAN", "program": "dft", "energy_above_hull_meV_per_atom": 44, "magnetic_order": "none"}, "notes_on_the_results": {"notes": ["By Löwdin's projections, Al2's p orbital along the axis of Vzz holds 0.59 electrons, and the two across it 0.76 each on average; Al3's p orbital along the axis of Vzz holds 0.56 electrons, and the two across it 0.76 each on average; Al6's p orbital along the axis of Vzz holds 0.84 electrons, and the two across it 0.57 each on average. These counts move charge from anions to cations, so they compare only between sites with like neighbours, and to about 0.03 electron. They can explain a change of tens of percent in a gradient, but no smaller one.", "At Mo1 and Mo2, a coarser mesh of k-points may change the gradient by up to a quarter, or by 0.04 × 10²¹ V/m² where it is small.", "Where the asymmetry is near 1, Vzz's sign and axis say little."]}, "run_times": {"this_property": ["r²SCAN single point with electric field gradients, 2 runs (15 atoms): 21 s (800 k-points) and 22 s (400 k-points) on 16 vCPUs (AMD EPYC).", "r²SCAN single point (15 atoms, 400 k-points): 31 s on 16 vCPUs (AMD EPYC).", "Together these used 20 vCPU-minutes."]}}